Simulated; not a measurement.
{"material": "amorphous Sc₀.₈Y₀.₂O₁.₅ on InGaAs₂", "family": "amorphous insulators on silicon, germanium and other cubic channels", "design": {"channel": "InGaAs2", "host": "Sc", "guest": "Y", "share": 0.2, "nitrogen": 0}, "what": "one cell of amorphous Sc₀.₈Y₀.₂O₁.₅", "formula": "Sc32Y8O60", "method": "Quenched from the melt with the learned potential PET-MAD, which also gave the vibrations, and relaxed with its cell in r²SCAN (our DFT code). The gap with vibrations is from one snapshot, so its difference from the gap at rest is noisy. A gap is at Γ. It passes over one filled level for every 20 anions, and up to as many empty ones that are spread over fewer than ten atoms. Our DFT code is version 0.2.0, and VASP is version 6.6.1, in our patched build r10. PET-MAD gives forces in two ways, as the gradient of its energy and by a quicker direct prediction, which needn't agree with it. This cell was quenched with the gradient, and the glasses in the method's own check against measurements with the direct forces. The optical permittivity is from r²SCAN in VASP.", "check_against_measurements": {"summary": "This method failed its check, against internal photoemission from one group on 12 channels and photoemission from seven groups on silicon. Between channels, a change in the insulator's conduction edge over the channel's valence edge was 0.68 eV off (root mean square), where 0.5 was allowed and predicting no change gives 0.70. A change of insulator was 0.69 eV off for electrons, against 0.64, and 0.87 for holes, against 0.92. Without silica, both were about twice as far off as predicting no change. Against internal photoemission, the conduction edges of insulators other than silica lay 0.5 eV too low on silicon, on average, and 0.5 eV too high on germanium. Barriers for holes were 0.7 eV too high on average, and Al₂O₃'s and HfO₂'s on silicon 0.9 to 2.3 eV too high. Nine of the alloy channels weren't compared, SiGe among them. The channel's gap, which the barrier for electrons subtracts, is unchecked, as are the density, the permittivity and the bonds.", "properties": {}}, "caveats": ["By our own rule, a cell is partly crystallised if its cations' strongest Bragg peak is over half a perfect crystal's. Glassy ones have 0.15 to 0.4 of it, and some lie between.", "The hybrid's gaps of these glasses can miss those of real films by about 2 eV either way. Silica's is 9.9 eV against a measured 8.9 (Afanas'ev and Stesmans, 2000)."], "quench_ps": 14.1, "partly_crystallised": false, "density_g_cm3": 4.037, "optical_permittivity_zz": 4.124, "gap_ev": {"r2scan": 4.394, "hse06": 5.604, "dielectric_dependent_pbe0": 6.293, "dielectric_dependent_pbe0_with_vibrations": 5.754}, "cations": {"Sc": {"anions_around": 5.875, "median_bond_angstrom": 2.102}, "Y": {"anions_around": 6.625, "median_bond_angstrom": 2.321}}, "largest_force_left_ev_angstrom": 0.056, "structure_from_learned_potential": {"lattice_angstrom": [[10.857, 0.0, 0.0], [0.0, 10.857, 0.0], [0.0, 0.0, 10.857]], "sites_fractional": [["O", 0.0875, 0.1114, 0.6524], ["Sc", 0.2049, 0.8977, 0.0478], ["Sc", 0.4123, 0.6881, 0.0013], ["O", 0.1301, 0.389, 0.5187], ["Sc", 0.8554, 0.3495, 0.8055], ["O", 0.3561, 0.019, 0.0806], ["Y", 0.129, 0.3043, 0.7031], ["Sc", 0.9157, 0.8202, 0.4854], ["O", 0.9041, 0.6994, 0.9095], ["Y", 0.0697, 0.5865, 0.8851], ["Sc", 0.916, 0.1138, 0.5367], ["O", 0.05, 0.1423, 0.414], ["O", 0.6694, 0.3412, 0.1209], ["O", 0.3907, 0.4356, 0.6148], ["O", 0.2303, 0.7514, 0.9319], ["Sc", 0.3003, 0.7378, 0.7397], ["O", 0.5014, 0.1249, 0.8303], ["O", 0.1698, 0.6172, 0.7042], ["Sc", 0.1232, 0.7585, 0.2981], ["O", 0.2865, 0.2753, 0.8145], ["O", 0.1666, 0.0119, 0.9026], ["Sc", 0.5669, 0.8319, 0.7034], ["O", 0.0806, 0.8858, 0.4267], ["O", 0.6695, 0.5758, 0.3], ["O", 0.5141, 0.3801, 0.8387], ["O", 0.3475, 0.1502, 0.591], ["O", 0.5836, 0.9791, 0.5839], ["O", 0.1636, 0.6099, 0.4115], ["O", 0.2823, 0.8148, 0.2118], ["Sc", 0.9269, 0.78, 0.085], ["Sc", 0.7563, 0.576, 0.947], ["Sc", 0.7795, 0.6071, 0.6309], ["O", 0.9302, 0.7172, 0.3348], ["O", 0.5021, 0.2745, 0.3134], ["O", 0.1093, 0.189, 0.1893], ["O", 0.8627, 0.138, 0.1475], ["Sc", 0.4867, 0.1475, 0.4488], ["O", 0.6317, 0.5151, 0.5564], ["Sc", 0.5621, 0.647, 0.4422], ["Y", 0.5158, 0.4564, 0.2005], ["O", 0.996, 0.4272, 0.23], ["O", 0.8465, 0.9843, 0.4134], ["O", 0.2611, 0.8972, 0.65], ["Sc", 0.178, 0.5128, 0.1648], ["Sc", 0.4382, 0.2787, 0.6978], ["O", 0.68, 0.9425, 0.8556], ["Y", 0.3145, 0.0426, 0.7761], ["Sc", 0.8586, 0.5546, 0.2918], ["Sc", 0.837, 0.8339, 0.7952], ["O", 0.7535, 0.2033, 0.8876], ["Sc", 0.2976, 0.4804, 0.4537], ["Sc", 0.3447, 0.4158, 0.9341], ["O", 0.396, 0.5902, 0.8461], ["Sc", 0.9845, 0.0496, 0.2598], ["O", 0.8731, 0.5018, 0.491], ["O", 0.3501, 0.5441, 0.0961], ["Sc", 0.5896, 0.2606, 0.9715], ["Y", 0.3191, 0.1956, 0.193], ["O", 0.7295, 0.4823, 0.7736], ["O", 0.4218, 0.3087, 0.0614], ["O", 0.7724, 0.8769, 0.1297], ["O", 0.9356, 0.7157, 0.6402], ["Sc", 0.6562, 0.7308, 0.1704], ["Sc", 0.0136, 0.0561, 0.818], ["O", 0.6911, 0.7108, 0.7731], ["O", 0.8353, 0.2461, 0.639], ["Sc", 0.5246, 0.5316, 0.7181], ["O", 0.5131, 0.8313, 0.0848], ["Sc", 0.08, 0.3163, 0.3511], ["Sc", 0.7351, 0.353, 0.5172], ["Y", 0.2079, 0.0204, 0.5009], ["Sc", 0.5158, 0.9765, 0.9665], ["Sc", 0.05, 0.562, 0.5711], ["Sc", 0.4298, 0.9165, 0.2376], ["O", 0.7209, 0.7617, 0.5207], ["O", 0.052, 0.9083, 0.1629], ["O", 0.8897, 0.4472, 0.9616], ["O", 0.8156, 0.6355, 0.1234], ["Sc", 0.7804, 0.0275, 0.0183], ["O", 0.3428, 0.0565, 0.3478], ["O", 0.4661, 0.6995, 0.6263], ["Sc", 0.6826, 0.1979, 0.2387], ["O", 0.2473, 0.3749, 0.294], ["O", 0.9206, 0.9379, 0.93], ["O", 0.0051, 0.2323, 0.8647], ["O", 0.0812, 0.6627, 0.1276], ["Sc", 0.6672, 0.9215, 0.4281], ["O", 0.6133, 0.0975, 0.0723], ["O", 0.5909, 0.0507, 0.3268], ["O", 0.1542, 0.431, 0.9986], ["O", 0.7925, 0.2496, 0.3835], ["Y", 0.6844, 0.1067, 0.7206], ["O", 0.4296, 0.5559, 0.3602], ["O", 0.5901, 0.2412, 0.5856], ["Y", 0.9827, 0.2974, 0.0618], ["O", 0.5884, 0.6048, 0.0409], ["O", 0.8705, 0.9865, 0.6784], ["O", 0.9965, 0.4575, 0.7302], ["O", 0.558, 0.8036, 0.3281], ["O", 0.433, 0.868, 0.8321]]}, "structure_after_r2scan": {"lattice_angstrom": [[11.164, -0.119, 0.134], [-0.119, 10.842, 0.086], [0.134, 0.086, 10.57]], "sites_fractional": [["O", 0.0949, 0.1058, 0.6568], ["Sc", 0.1992, 0.8871, 0.0473], ["Sc", 0.4124, 0.6921, 0.9998], ["O", 0.132, 0.3869, 0.5203], ["Sc", 0.8605, 0.3431, 0.8042], ["O", 0.3544, 0.0112, 0.0759], ["Y", 0.1344, 0.3018, 0.71], ["Sc", 0.9123, 0.8148, 0.4874], ["O", 0.8923, 0.6925, 0.9148], ["Y", 0.0587, 0.587, 0.8867], ["Sc", 0.9343, 0.1008, 0.5531], ["O", 0.0549, 0.1397, 0.4146], ["O", 0.6663, 0.3711, 0.0865], ["O", 0.3876, 0.44, 0.6141], ["O", 0.2307, 0.7485, 0.9263], ["Sc", 0.2973, 0.7351, 0.7379], ["O", 0.5036, 0.1268, 0.827], ["O", 0.1656, 0.6198, 0.6961], ["Sc", 0.1113, 0.7554, 0.2998], ["O", 0.2898, 0.2687, 0.8174], ["O", 0.1627, 0.006, 0.9061], ["Sc", 0.563, 0.8345, 0.7021], ["O", 0.082, 0.8805, 0.4348], ["O", 0.6602, 0.5827, 0.3032], ["O", 0.5101, 0.3856, 0.8315], ["O", 0.3521, 0.148, 0.5891], ["O", 0.5902, 0.9792, 0.5782], ["O", 0.1621, 0.6009, 0.3945], ["O", 0.2757, 0.8, 0.2068], ["Sc", 0.9195, 0.775, 0.0905], ["Sc", 0.7485, 0.5366, 0.977], ["Sc", 0.7765, 0.6081, 0.6382], ["O", 0.9321, 0.7045, 0.3401], ["O", 0.5021, 0.2722, 0.3006], ["O", 0.1202, 0.1829, 0.1874], ["O", 0.865, 0.1443, 0.1508], ["Sc", 0.4975, 0.145, 0.4454], ["O", 0.6309, 0.5183, 0.5614], ["Sc", 0.5599, 0.6533, 0.445], ["Y", 0.506, 0.462, 0.1991], ["O", 0.0088, 0.4242, 0.2338], ["O", 0.8599, 0.9875, 0.4162], ["O", 0.2656, 0.8994, 0.6525], ["Sc", 0.1764, 0.5217, 0.1681], ["Sc", 0.4385, 0.2822, 0.6905], ["O", 0.677, 0.9424, 0.8599], ["Y", 0.3165, 0.0433, 0.7831], ["Sc", 0.8453, 0.5328, 0.2994], ["Sc", 0.8245, 0.8268, 0.8059], ["O", 0.7481, 0.2034, 0.8809], ["Sc", 0.2958, 0.4842, 0.4534], ["Sc", 0.3409, 0.4189, 0.933], ["O", 0.3918, 0.5923, 0.8445], ["Sc", 0.9854, 0.0479, 0.2606], ["O", 0.87, 0.5028, 0.504], ["O", 0.3465, 0.5448, 0.0952], ["Sc", 0.5837, 0.2639, 0.9574], ["Y", 0.3266, 0.1901, 0.1897], ["O", 0.7401, 0.4766, 0.7832], ["O", 0.4221, 0.3101, 0.0566], ["O", 0.7711, 0.8774, 0.1479], ["O", 0.9302, 0.7123, 0.6478], ["Sc", 0.6526, 0.7305, 0.1728], ["Sc", 0.014, 0.0441, 0.8256], ["O", 0.6759, 0.7092, 0.7669], ["O", 0.8355, 0.2388, 0.6213], ["Sc", 0.5219, 0.5403, 0.7201], ["O", 0.514, 0.8313, 0.0862], ["Sc", 0.0955, 0.3123, 0.3492], ["Sc", 0.7312, 0.3633, 0.5165], ["Y", 0.2135, 0.0165, 0.5003], ["Sc", 0.5175, 0.979, 0.9669], ["Sc", 0.0454, 0.5566, 0.569], ["Sc", 0.417, 0.9004, 0.2352], ["O", 0.7261, 0.7652, 0.5143], ["O", 0.0489, 0.9035, 0.1665], ["O", 0.8998, 0.4363, 0.9666], ["O", 0.8103, 0.6272, 0.1324], ["Sc", 0.7756, 0.0292, 0.0285], ["O", 0.3596, 0.0461, 0.3465], ["O", 0.4634, 0.704, 0.6212], ["Sc", 0.6835, 0.226, 0.2262], ["O", 0.2583, 0.3739, 0.2916], ["O", 0.9104, 0.9329, 0.9418], ["O", 0.002, 0.2222, 0.8639], ["O", 0.0748, 0.6641, 0.1157], ["Sc", 0.6792, 0.9265, 0.4177], ["O", 0.6115, 0.1054, 0.0747], ["O", 0.6364, 0.0851, 0.3436], ["O", 0.1565, 0.4339, 0.9942], ["O", 0.7689, 0.3457, 0.3376], ["Y", 0.6855, 0.1063, 0.7142], ["O", 0.4277, 0.5656, 0.3606], ["O", 0.5912, 0.2445, 0.5817], ["Y", 0.0009, 0.2954, 0.0617], ["O", 0.5811, 0.6081, 0.0442], ["O", 0.8753, 0.9786, 0.6884], ["O", 0.0031, 0.4498, 0.7312], ["O", 0.5556, 0.8157, 0.3312], ["O", 0.433, 0.8682, 0.8357]]}, "run_times": ["r²SCAN and HSE06 on the channel's crystal in our DFT code (8 atoms): 279 s on 16 vCPUs (AMD EPYC).", "melt and quench of the insulator on the channel with PET-MAD, 10 runs (250 atoms): 659 to 1,429 s each on 16 vCPUs (AMD EPYC, Intel Xeon).", "r²SCAN relaxation of the stack in our DFT code, 10 runs (250 atoms): 231 to 443 s each on 16 vCPUs (AMD EPYC, Intel Xeon).", "melt, quench and vibrations of the glass with PET-MAD, on its energy's gradient, 6 runs (100 atoms): 3,482 to 4,461 s each on 4 vCPUs (AMD EPYC).", "r²SCAN relaxation of the glass in our DFT code, 6 runs (100 atoms): 92 to 617 s each on 16 vCPUs (AMD EPYC, Intel Xeon).", "levels of the glass in our DFT code, once with HSE06 and twice with dielectric-dependent PBE0, 6 runs (100 atoms): 216 to 330 s each on 16 vCPUs (AMD EPYC, Intel Xeon)."]}